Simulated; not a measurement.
{"formula": "PbLaO2Cl", "space_group": "P2_1/m", "property": "band gap", "method": {"name": "HSE06, without phonons or spin–orbit coupling, but for the values that name the coupling", "program": "dft", "known_error": "In our tests on ten halides of Tl or Pb, HSE06 without spin–orbit coupling missed the measured gap by 0.3 eV on average, either way."}, "notes": ["HSE06's band edges were sought on its k-mesh, at points where the ground state's bands lie at or near their edges, and where its own levels pointed to a narrower gap. So a place that symmetry doesn't fix is usually taken from those bands, and is only rough.", "The change that spin–orbit coupling makes to the gap is from HSE06 made self-consistent with it.", "In our tests on five halides of Tl or Pb, HSE06's gap with the coupling was 0.4 to 1.0 eV narrower than the measured one.", "Coordinates of k are in the reciprocal axes of the conventional cell."], "structure": {"cell": {"a": 6.971, "b": 4.098, "c": 8.363, "beta": 108}, "sites": [["Pb", "2e", 0.1815, 0.25, 0.4316], ["La", "2e", 0.1672, 0.25, 0.9083], ["O", "2e", 0.0071, 0.25, 0.1228], ["O", "2e", 0.9976, 0.25, 0.6196], ["Cl", "2e", 0.5585, 0.25, 0.1959]], "relaxed_in": "r²SCAN", "starting_structure": "a calculated one from the Alexandria database"}, "values": {"band_gap_eV": 4.24, "gap_type": "indirect", "valence_top_at": "Γ", "conduction_bottom_at": "near k = (0.15, 0, −0.37)", "least_direct_gap_eV": 4.38, "least_direct_gap_at": "Γ", "band_gap_with_spin_orbit_eV": 4.06, "least_direct_gap_with_spin_orbit_eV": 4.24}, "ground_state": {"method": "r²SCAN", "program": "dft", "energy_above_hull_meV_per_atom": 24, "band_gap_eV": 3.62, "band_gap_with_spin_orbit_eV": 3.46, "magnetic_order": "none"}, "notes_on_the_results": {"notes": ["At their nearest, the two edges' k-points lie 0.29 Å⁻¹ apart."]}, "run_times": {"this_property": ["HSE06 single point with band energies, 2 runs (10 atoms): 13 s (18 k-points, bands at 2 k-points) and 17 s (30 k-points, bands at 7 k-points) on 16 vCPUs (Intel Xeon).", "HSE06+SOC single point with band energies (10 atoms, 18 k-points, bands at 2 k-points): 59 s on 16 vCPUs (Intel Xeon).", "Together these used 24 vCPU-minutes."]}}